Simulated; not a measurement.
{"subject": "Segregation of B to the coincidence interface of Cu(111) with Ru(0001)", "series": ["Guests at the coincidence interface of Cu(111) with Ru(0001), in which the guest changes", "B at the interfaces of Cu (fcc), in which the other material or the faces that meet changes"], "method": "Plane-wave PAW r²SCAN, at a cutoff of 450 eV, with no spin–orbit coupling, zero-point energy or entropy. The periodic cell has 139 sites and one guest for every 0.72 nm² of the interface, 9.1 Å from its images. Its size is fixed, and its second interface, whose atoms are held, is 14.7 Å away across the Cu. The learned potential PET-MAD proposed forms at the interface from 68 starts. r²SCAN relaxed 7 of those forms, mostly the likeliest to be lowest. The perfect crystal, in a cell of 108 sites, was searched likewise. The starts had the guest both on sites and in holes, and an atom that it replaces goes to the perfect crystal. A guest beside a vacancy wasn't tried, and a large one may lie lower there. Nor was it tried on the sites of the Ru or inside that, where it may lie lower. Relaxations ran to 0.015 eV/Å, looser than the program's default, on 6 k-points with a Gaussian smearing of 0.25 eV. Each energy is a single point on 35 k-points, at a smearing of 0.15 eV, with a search for lower electronic states, extrapolated to no smearing. In those the program solves a few k-points and interpolates to the rest, which isn't its default, and the search's trials take a coarser mesh. The other cells' meshes are about as dense. The other methods are such single points on r²SCAN's lowest structures, scaled to their own volume of Cu: PBEsol (360 eV, lengths × 0.9964) and RPBE (360 eV, lengths × 1.0269). Neighbours are an element's atoms up to 1.25 times as far as its nearest. A segregation energy is a form's energy less that of the guest's lowest form in the perfect crystal, so a negative one means that the interface binds it. Whether the guest would dissolve or precipitate isn't tested.", "known_errors": "In our tests on 6 cases at interfaces, twice the area moved the lowest segregation energy by 0.04 eV on average (8% of the mean size, and at most 0.11 eV), and the change in the work of separation by 0.07 eV on average (8% of the mean size, and at most 0.18 eV). Harder searches on other potentials found a form over 0.05 eV lower, in the bulk or at the interface, in none of 20 random cases, and on the faces in 4 of 20. None of those tests had a compound wire or SiO2. ", "lab_check": "Too few measurements could be compared to pass or fail our segregation energies at interfaces. Against the only one, a loosely measured enthalpy at Al's interface with Al₂O₃, r²SCAN bound the guest too weakly, by 57% of the measured size.", "clean_interface": {"method": "r²SCAN", "surface_cells_of_wire_and_partner": [13, 12], "angle_between_their_shortest_lattice_vectors_deg": 16.1, "wire_strain_percent": 0, "partner_principal_strains_percent": [-2.7, -2.7], "wire_thickness_A": 14.7, "partner_thickness_A": 8.7, "wire_atoms_in_a_full_layer": 13, "wire_atoms_added_at_the_interface": 0, "wires_outer_layers": [{"atoms": 13, "spacing_from_the_partners_first_layer_A": 2.29}], "pairs_across_the_interface": {"Cu-Ru": {"shortest_A": 2.47, "within_3.34_A": {"pairs_per_nm2": 58.4, "mean_A": 2.85}}}, "work_of_separation_J_m2": 3.27, "work_of_parting_one_layer_within_the_wire_J_m2": 3.22, "found_by": "learned potentials' searches over translations and the number of the wire's atoms, with the lowest forms relaxed in r²SCAN. The orientation and termination were chosen, and the interface was kept sharp."}, "in_the_perfect_crystal": [{"form": "interstitial", "r²SCAN": {"nearest_site_of_the_clean_cell_A": 1.79, "guest_to_neighbours_A": {"Cu": [1.94, 1.94, 1.94, 1.94, 1.94, 1.94]}, "guest_Voronoi_volume_A3": 7.3, "largest_move_of_the_host_A": 0.15, "guest_Bader_charge_e": -0.25}}, {"form": "in place of Cu", "r²SCAN": {"site_without_the_guest": {"neighbours": "12 Cu at a mean 2.53 Å", "Voronoi_volume_A3": 11.4}, "guest_to_neighbours_A": {"Cu": [2.45, 2.45, 2.45, 2.46, 2.46, 2.46, 2.47, 2.47, 2.47, 2.47, 2.47, 2.48]}, "guest_Voronoi_volume_A3": 10.6, "largest_move_of_the_host_A": 0.07, "guest_Bader_charge_e": -0.37, "above_the_lowest_eV": 0.14}}], "at_the_interface": [{"form": "interstitial, on the plane", "such_places_per_nm2": 4.17, "r²SCAN": {"nearest_site_of_the_clean_cell_A": 1.53, "guest_to_neighbours_A": {"Cu": [1.97, 2.01, 2.04], "Ru": [2.02, 2.05, 2.05]}, "guest_Voronoi_volume_A3": 8.6, "largest_move_of_the_host_A": 0.5, "guest_Bader_charge_e": -0.11, "segregation_energy_eV": -1.69}}, {"form": "interstitial, 0.2 Å from the plane", "such_places_per_nm2": 4.17, "r²SCAN": {"nearest_site_of_the_clean_cell_A": 1.38, "guest_to_neighbours_A": {"Cu": [1.92, 2.0, 2.2, 2.38], "Ru": [2.0, 2.08, 2.12]}, "guest_Voronoi_volume_A3": 8.4, "largest_move_of_the_host_A": 0.57, "guest_Bader_charge_e": -0.15, "segregation_energy_eV": -1.51}}, {"form": "interstitial, 0.2 Å from the plane", "such_places_per_nm2": 1.39, "r²SCAN": {"nearest_site_of_the_clean_cell_A": 1.77, "guest_to_neighbours_A": {"Cu": [1.98, 1.98, 1.98], "Ru": [2.07, 2.07, 2.07]}, "guest_Voronoi_volume_A3": 8.6, "largest_move_of_the_host_A": 0.21, "guest_Bader_charge_e": -0.13, "segregation_energy_eV": -1.44}}, {"form": "interstitial, on the plane", "such_places_per_nm2": 4.17, "r²SCAN": {"nearest_site_of_the_clean_cell_A": 1.57, "guest_to_neighbours_A": {"Cu": [1.93, 1.97, 2.04], "Ru": [2.0, 2.02, 2.1]}, "guest_Voronoi_volume_A3": 8.1, "largest_move_of_the_host_A": 0.37, "guest_Bader_charge_e": -0.13, "segregation_energy_eV": -1.37}}, {"form": "in place of Cu, 1.2 Å from the plane (the roomiest site)", "such_places_per_nm2": 4.17, "r²SCAN": {"site_without_the_guest": {"neighbours": "9 Cu at a mean 2.52 Å and 1 Ru at a mean 2.47 Å", "Voronoi_volume_A3": 12.2}, "guest_off_that_site_A": 0.53, "guest_to_neighbours_A": {"Ru": [1.96], "Cu": [2.15, 2.16, 2.16, 2.47, 2.5, 2.5, 2.51, 2.53, 2.54]}, "guest_Voronoi_volume_A3": 9.4, "largest_move_of_the_host_A": 0.85, "guest_Bader_charge_e": -0.11, "segregation_energy_eV": -1.28}}, {"form": "in place of Cu, 0.3 Å from the plane", "such_places_per_nm2": 4.17, "r²SCAN": {"site_without_the_guest": {"neighbours": "9 Cu at a mean 2.53 Å and 3 Ru at a mean 2.80 Å", "Voronoi_volume_A3": 12.2}, "guest_off_that_site_A": 1.0, "guest_to_neighbours_A": {"Cu": [1.97, 1.98, 1.98], "Ru": [2.09, 2.1, 2.14]}, "guest_Voronoi_volume_A3": 8.7, "largest_move_of_the_host_A": 1.08, "guest_Bader_charge_e": -0.22, "segregation_energy_eV": -1.22}}], "lowest_form": {"segregation_energy_eV": {"r²SCAN": -1.69, "PBEsol": -1.63, "RPBE": -1.75}, "agreement": "The methods agree on the sign. In r²SCAN, PBEsol and RPBE the interface binds the guest. They span 0.12 eV, or 7% of the largest."}, "cohesion": {"method": "The cell is parted between its two materials by 13 Å of vacuum, with a dipole correction, and relaxed. The change in the work of separation is the guest's energy on the faces less that in its lowest form at the interface (Rice and Wang's measure), so a positive one strengthens it and a negative one embrittles it. This is ideal brittle parting, with no plasticity, and it matters only as far as the guest gathers there. r²SCAN relaxed 5 of the potential's forms on the faces. The two materials stay joined at the cell's second interface.", "lab_check": "This sort missed its lab check, of the sign of a guest's effect on adhesion. With the guest in the lowest form that counted on either face, r²SCAN (in some cases r²SCAN+rVV10) had the right sign in 12 of 13 cases where it lowers a measured adhesion, and in 6 of 11 where it raises one (3 of 11 before we found values on oxides' faces unsound, and stopped counting them). With the guest kept on the wire's face those were 9 of 13 and 9 of 11. Most of the measurements are loose, and a bare face can be far more reactive than a real one.", "doubts": ["Some of these results are doubtful; see the notes after them."], "with_the_guest_on_the_face_of_the_wire": {"form": "added, 0.5 Å beneath the outermost plane of the face of Cu", "r²SCAN": {"guest_to_neighbours_A": {"Cu": [1.9, 2.05, 2.05, 2.06, 2.07]}, "guest_Voronoi_volume_A3": 8.7, "largest_move_of_the_host_A": 1.11, "guest_Bader_charge_e": -0.24, "change_in_work_function_eV": -0.18, "segregation_energy_eV": -0.33}, "change_in_work_of_separation_eV_per_guest": {"r²SCAN": 1.36, "PBEsol": 1.3, "RPBE": 1.56}, "at_this_coverage": {"r²SCAN": {"J_m2": 0.3, "percent_of_the_clean_work": 9.3}}, "agreement": "The methods agree on the sign. In r²SCAN, PBEsol and RPBE it raises the work of this parting, which isn't the easiest. They span 0.26 eV, or 17% of the largest."}, "with_the_guest_on_the_face_of_the_other_material": {"form": "added, 1.2 Å beyond the outermost plane of the face of Ru", "r²SCAN": {"guest_to_neighbours_A": {"Ru": [2.0, 2.0, 2.0]}, "largest_move_of_the_host_A": 0.11, "guest_Bader_charge_e": 0.05, "change_in_work_function_eV": 0.12, "segregation_energy_eV": -1.56}, "change_in_work_of_separation_eV_per_guest": {"r²SCAN": 0.13, "PBEsol": 0.22, "RPBE": 0.3}, "at_this_coverage": {"r²SCAN": {"J_m2": 0.03, "percent_of_the_clean_work": 0.9}}, "agreement": "The methods agree on the sign. In r²SCAN, PBEsol and RPBE it raises the work of separation of the interface. They span 0.17 eV, or 57% of the largest."}, "notes_on_the_results": {"doubts": ["The clean Cu parts more easily within itself, so this isn't where the joint would break, and its own atoms may also gain by staying on the other face."]}}, "structure": {"about": "The lowest form at the interface, relaxed in r²SCAN, in Å, from the guest outwards. The interface is normal to z.", "cell": [[8.849, 2.189, 0.0], [-6.32, 6.568, 0.0], [0.0, 0.0, 23.36]], "atoms": "B 0.00 0.00 0.00; Cu 0.06 -1.45 -1.33; Cu 1.25 0.99 -1.22; Ru -1.07 1.13 1.29; Cu -1.40 0.82 -1.24; Ru 1.59 0.32 1.26; Ru -0.43 -1.59 1.23; Cu 2.53 -1.23 -1.01; Cu -2.47 -1.46 -1.08; Cu -0.15 3.05 -1.03; Ru 0.92 2.89 1.27; Ru -2.97 -0.74 1.27; Ru 0.04 -0.05 3.37; Ru 2.15 -2.29 1.27; Cu 1.24 -0.55 -3.22; Cu -1.32 -0.61 -3.23; Cu -0.08 1.62 -3.20; Cu 1.30 -3.54 -1.01; Cu -1.22 -3.57 -1.03; Cu 3.79 0.86 -1.01; Cu -3.85 0.75 -1.02; Cu 2.48 3.07 -0.99; Cu -2.63 3.02 -1.01; Ru -1.62 3.62 1.27; Ru -3.55 1.81 1.26; Ru 4.02 -0.42 1.27; Ru -2.50 0.68 3.37; Ru -0.59 2.52 3.39; Ru 1.93 1.77 3.37; Ru -1.87 -1.87 3.36; Ru 0.67 -2.60 3.36; Cu -0.06 -2.85 -3.22; Ru 2.57 -0.79 3.39; Cu 2.53 1.63 -3.16; Cu -2.64 1.63 -3.16; Cu 2.44 -2.73 -3.08; Cu 3.76 -0.57 -3.09; Cu -2.57 -2.82 -3.12; Cu -3.81 -0.59 -3.10; Cu 1.20 3.75 -3.09; Cu -0.08 0.18 -5.25; Cu 5.03 -1.36 -0.98; Ru -5.43 -0.04 1.25; Ru -3.12 3.24 3.40; Ru 1.29 4.33 3.39; Ru 4.46 1.04 3.39; Ru -1.02 1.03 5.52; Cu 1.18 -2.01 -5.22; Ru -0.39 -1.51 5.51; Ru 1.51 0.31 5.54; Cu -1.35 -2.04 -5.23; Cu 2.48 0.19 -5.21; Cu -2.61 0.19 -5.21; Cu 1.20 2.35 -5.21; Cu -1.36 2.37 -5.20; Cu -5.11 1.60 -3.09; Ru -5.02 1.41 3.38; Ru -2.90 -0.79 5.53; Ru 5.09 -1.51 3.40; Ru 0.88 2.86 5.55; Ru 2.14 -2.24 5.56; Cu 4.96 -2.77 -3.10; Cu 3.70 -2.00 -5.16; Ru -6.10 2.49 1.25; Ru 6.54 -1.13 1.26; Ru -3.55 1.77 5.53; Ru -1.65 3.58 5.55; Ru 3.41 2.13 5.53; Ru 4.05 -0.42 5.55; Cu -3.89 2.39 -5.18; Cu 4.99 0.18 -5.17; Cu -5.11 0.19 -5.19; Cu -0.11 -1.26 -7.28; Cu 1.17 0.93 -7.27; Cu -1.37 0.94 -7.27; Ru 0.04 -0.03 7.64; Cu 2.43 -1.25 -7.24; Cu -2.63 -1.25 -7.25; Cu -0.10 3.12 -7.25; Ru -0.62 2.47 7.64; Ru -2.51 0.65 7.64; Ru -1.83 -1.90 7.64; Ru 0.66 -2.58 7.64; Ru 2.59 -0.75 7.63; Ru 1.96 1.78 7.66; Cu 1.15 -3.45 -7.25; Cu -1.38 -3.46 -7.26; Cu 3.70 0.95 -7.25; Cu 2.43 3.11 -7.27; Cu -3.89 0.96 -7.25; Cu -2.64 3.13 -7.23; Cu 6.24 -2.04 -5.17; Cu -6.41 2.32 -5.21; Ru -6.07 2.51 5.53; Ru 6.57 -1.15 5.53; Cu 4.95 -1.25 -7.22; Ru -4.35 -1.17 7.64; Ru -3.17 3.22 7.63; Ru 1.30 4.29 7.66; Ru -5.04 1.41 7.66; Ru 5.12 -1.56 7.63; Cu 1.14 -0.51 -9.31; Cu -1.39 -0.49 -9.32; Cu -0.11 1.68 -9.32; Cu -0.15 -2.69 -9.32; Cu 2.42 1.70 -9.33; Cu -2.64 1.71 -9.31; Cu 2.39 -2.69 -9.29; Cu -0.19 -1.23 9.89; Cu 3.67 -0.48 -9.28; Cu 1.05 0.98 9.91; Cu -2.67 -2.68 -9.30; Cu -1.36 1.06 9.89; Cu -3.91 -0.46 -9.31; Cu 1.13 3.87 -9.32; Cu -2.75 -1.11 9.89; Cu 2.30 -1.28 10.03; Cu -0.11 3.34 9.94; Cu -1.46 -3.28 9.91; Cu 3.49 1.03 9.94; Cu 1.17 -3.46 9.94; Cu 2.36 3.22 9.87; Cu -3.89 1.02 9.91; Cu -5.19 1.70 -9.32; Cu -2.56 3.24 10.03; Cu 4.94 -2.68 -9.28; Cu 4.81 -1.05 10.03; Cu -0.14 0.24 -11.39; Cu 1.08 -1.96 -11.34; Cu 2.37 0.25 -11.36; Cu -1.44 -1.91 -11.38; Cu -1.36 2.45 -11.35; Cu -2.65 0.29 -11.38; Cu 1.13 2.45 -11.40; Cu 3.64 -1.92 -11.29; Cu -3.92 2.46 -11.35; Cu 4.89 0.32 -11.33; Cu -5.20 0.29 -11.40; Cu 6.16 -1.90 -11.35; Cu -6.49 2.45 -11.40"}, "run_times": ["relaxations with the learned potential PET-MAD, which propose the guest's sites, 4 runs (108 to 139 atoms): 143 to 310 s each on 16 vCPUs (AMD EPYC, Intel Xeon).", "r²SCAN relaxation, 18 runs (108 to 140 atoms): 95 to 1,701 s each on 8 vCPUs (AMD EPYC, Intel Xeon).", "r²SCAN single point, with a search for lower electronic states, in the DFT code, 8 runs (108 to 140 atoms): 354 to 1,940 s each on 16 vCPUs (AMD EPYC, Intel Xeon).", "r²SCAN single point, with a search for lower electronic states, in the DFT code (109 atoms): 45 s on one H200.", "r²SCAN single point, with a search for lower electronic states, in the DFT code, 4 runs (108 to 140 atoms): 37 to 83 s each on one H100.", "PBEsol stresses of the perfect crystal, for its lattice, in the DFT code (1 atoms): 4 s on 16 vCPUs (AMD EPYC).", "PBEsol single point, with a search for lower electronic states, in the DFT code, 2 runs (108 to 109 atoms): 319 to 553 s each on 8 vCPUs (AMD EPYC).", "RPBE stresses of the perfect crystal, for its lattice, in the DFT code (1 atoms): 5 s on 16 vCPUs (AMD EPYC).", "RPBE single point, with a search for lower electronic states, in the DFT code, 2 runs (108 to 109 atoms): 466 to 573 s each on 8 vCPUs (AMD EPYC).", "PBEsol single point, with a search for lower electronic states, in the DFT code, 4 runs (139 to 140 atoms): 26 to 47 s each on one H100.", "RPBE single point, with a search for lower electronic states, in the DFT code, 3 runs (140 atoms): 29 to 41 s each on one H100.", "RPBE single point, with a search for lower electronic states, in the DFT code, 2 runs (139 atoms): 28 to 43 s each on one H200.", "r²SCAN relaxation, 10 runs (138 to 140 atoms): 14 to 24 s each on one H100.", "PBEsol single point, with a search for lower electronic states, in the DFT code (139 atoms): 40 s on one H200."]}